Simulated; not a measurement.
{"formula": "LaAgTeSe", "space_group": "R-3m", "property": "band gap", "method": {"name": "HSE06, without phonons or spin–orbit coupling, but for the values that name the coupling", "program": "dft", "known_error": "In our tests on 80 compounds of Cu or Ag, HSE06 missed the measured gap by 0.35 eV on average, and was usually too narrow."}, "notes": ["HSE06's band edges were sought on its k-mesh, at points where the ground state's bands lie at or near their edges, and where its own levels pointed to a narrower gap. So a place that symmetry doesn't fix is usually taken from those bands, and is only rough.", "The change that spin–orbit coupling makes to the gap is from HSE06 made self-consistent with it.", "Coordinates of k are in the reciprocal axes of the conventional cell."], "structure": {"cell": {"a": 4.775, "c": 35.487}, "sites": [["Ag", "6c", 0, 0, 0.1947], ["La", "6c", 0, 0, 0.3899], ["Te", "6c", 0, 0, 0.1136], ["Se", "6c", 0, 0, 0.303]], "relaxed_in": "r²SCAN+rVV10", "starting_structure": "a calculated one from the Alexandria database"}, "values": {"band_gap_eV": 2.19, "gap_type": "indirect", "valence_top_at": "near k = (0.1, 0, 0.83)", "conduction_bottom_at": "zone-boundary point k = (0, 0, 1.5)", "least_direct_gap_eV": 2.28, "least_direct_gap_at": "zone-boundary point k = (0, 0, 1.5)", "band_gap_with_spin_orbit_eV": 2.01, "gap_type_with_spin_orbit": "indirect, but nearly direct", "least_direct_gap_with_spin_orbit_eV": 2.04}, "ground_state": {"method": "r²SCAN+rVV10", "program": "dft", "energy_above_hull_meV_per_atom": 54, "band_gap_eV": 1.76, "band_gap_with_spin_orbit_eV": 1.62, "magnetic_order": "none"}, "notes_on_the_results": {"notes": ["At their nearest, the two edges' k-points lie 0.20 Å⁻¹ apart.", "The remaining notes are on the crystal's structure and ground state.", "The crystal lies 54 meV per atom above another structure of this formula, one built by analogy with a form of LaCuTeSe, in space group P2_1/c."]}, "run_times": {"this_property": ["HSE06 single point with band energies, 2 runs (8 atoms): 16 s (16 k-points, bands at 2 k-points) and 44 s (49 k-points, bands at 6 k-points) on 16 vCPUs (Intel Xeon).", "HSE06+SOC single point with band energies (8 atoms, 16 k-points, bands at 2 k-points): 2.8 min on 16 vCPUs (Intel Xeon).", "Together these used 61 vCPU-minutes."]}}